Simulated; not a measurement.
{"formula": "Rh2In", "space_group": "Pnma", "property": "plasma frequency and Fermi velocity", "method": {"name": "r²SCAN", "program": "The DFT code and BoltzTraP2 26.3.1", "known_error": "In our tests on 28 metals, its plasma frequencies missed the measured ones by 13% in the median and were mostly too high, most of all in the magnets Fe and FeSn, at 1.7 and 2.6 times the measured."}, "notes": ["BoltzTraP2 interpolated the bands from 1242 irreducible k-points. The sums over the Fermi surface are at 300 K, without spin–orbit coupling. The plasma frequency is Drude's, unscreened. All electrons are taken to have one mean free path λ, which isn't calculated. Correlations that make electrons heavier are left out."], "structure": {"cell": {"a": 5.543, "b": 4.122, "c": 8.216}, "sites": [["Rh", "4c", 0.0904, 0.25, 0.2444], ["Rh", "4c", 0.1417, 0.25, 0.5737], ["In", "4c", 0.1531, 0.25, 0.9031]], "relaxed_in": "r²SCAN", "starting_structure": "a calculated one from the Alexandria database"}, "values": {"plasma_frequency_eV": 3.33, "rms_fermi_velocity_1e5_m_per_s": 2.71, "resistivity_times_mean_free_path_1e-16_ohm_m2": 13.2, "lowest_plasma_frequency_eV": 2.91, "highest_plasma_frequency_eV": 3.6, "resistivity_times_mean_free_path_along_best_axis_1e-16_ohm_m2": 11.5, "resistivity_times_mean_free_path_along_worst_axis_1e-16_ohm_m2": 16.2}, "ground_state": {"method": "r²SCAN", "program": "dft", "energy_above_hull_meV_per_atom": 98, "magnetic_order": "none"}, "notes_on_the_results": {"notes": ["The plasma frequency is 3.60 eV along a, 3.44 along b and 2.91 along c, with a root mean square of 3.33. On their own k-mesh, these sums have 0.91 states per eV and atom at the Fermi level.", "The resistivity times λ is 11.5 × 10⁻¹⁶ Ω m² along a, 12.7 along b and 16.2 along c, with a harmonic mean of 13.2."]}, "run_times": {"this_property": ["r²SCAN single point with band energies, 8 runs (12 atoms, 240 k-points): from 11 s (bands at 84 k-points) to 42 s (bands at 320 k-points) on 16 vCPUs (Intel Xeon), summing to 4.0 min.", "BoltzTraP2, band interpolation and Boltzmann transport, 4 runs (12 atoms, 11 bands): from 3 s (195 irreducible k-points) to 12 s (1,242 irreducible k-points) on 4 vCPUs (AMD EPYC), summing to 24 s.", "Together these used 66 vCPU-minutes."]}}